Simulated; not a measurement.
{"formula": "Ac2ScInS6", "space_group": "P2_1/c", "property": "relaxed structure and formation energy", "method": {"name": "r²SCAN", "program": "dft", "known_error": "On compounds other than oxides and halides in our tests, it missed measured formation enthalpies by 0.06 eV per atom and volumes by 1.6% on average."}, "notes": ["A learned potential took the relaxation's first steps, and DFT finished it. No distortion of lower symmetry was looked for, except any that an order of spins or orbitals brings, so the crystal may be unstable against one.", "The values with spin–orbit coupling rest on a further run, with no atom moved. All the others leave it out.", "The hull is built from a list of measured and predicted phases of these elements, in the same method. Most of those were relaxed by a learned potential and then loosely by DFT, which in a few left the potential's cell as it was.", "In our tests the cohesive energies of 22 transition metals missed by 0.4 eV per atom on average, and a compound carries its elements' errors in proportion.", "A label such as S1 counts that element's sites, in the structure's order.", "Our list of phases has no other structure of this formula, so none was compared.", "Actinium has no stable isotope, so this crystal is radioactive.", "The gap in r²SCAN is typically 20 to 30% too narrow, by our tests."], "structure": {"cell": {"a": 6.761, "b": 7.35, "c": 11.872, "beta": 124.38}, "sites": [["Sc", "2a", 0, 0, 0], ["In", "2d", 0.5, 0, 0.5], ["Ac", "4e", 0.2815, 0.0904, 0.7514], ["S", "4e", 0.1417, 0.0232, 0.2488], ["S", "4e", 0.2359, 0.6928, 0.0532], ["S", "4e", 0.3623, 0.1877, 0.0515]], "relaxed_in": "r²SCAN", "before_relaxation": {"source": "a calculated one from the Alexandria database", "space_group": "P2_1/c", "cell": {"a": 6.773, "b": 7.386, "c": 11.871, "beta": 124.36}, "sites": [["Sc", "2a", 0, 0, 0], ["In", "2d", 0.5, 0, 0.5], ["Ac", "4e", 0.2836, 0.093, 0.7516], ["S", "4e", 0.1366, 0.0253, 0.2483], ["S", "4e", 0.2358, 0.6924, 0.0552], ["S", "4e", 0.3638, 0.1857, 0.0527]]}}, "values": {"formation_energy_eV_per_atom": -2.041, "energy_above_hull_meV_per_atom": 3, "cohesive_energy_eV_per_atom": 5.16, "band_gap_eV": 2.03, "gap_is_direct": true, "least_direct_gap_eV": 2.03, "density_g_per_cm3": 5.5, "volume_Å3_per_atom": 24.35, "magnetic_order": "none", "formation_energy_with_spin_orbit_eV_per_atom": -2.037, "band_gap_with_spin_orbit_eV": 1.97, "least_direct_gap_with_spin_orbit_eV": 1.97, "dimensions_of_bonding": 3, "is_polar": false, "nearest_neighbours_Å": {"Sc–S": 2.54, "In–S": 2.58, "Ac–S": 2.98}, "neighbours": {"Sc": "6 S (2 at 2.54, 2 at 2.57 and 2 at 2.63 Å) [ScS₆ octahedron]", "In": "6 S (2 at 2.58, 2 at 2.62 and 2 at 2.67 Å) [InS₆ octahedron]", "Ac": "8 S at 2.98 to 3.41 Å [1 more S at 3.99 Å]", "S1": "1 Sc at 2.54 Å, 1 In at 2.58 Å (Sc–S–In 146°) and 2 Ac at 2.98 and 2.99 Å", "S2": "1 In at 2.62 Å, 1 Sc at 2.63 Å (In–S–Sc 144°) and 3 Ac (1 at 3.02, 1 at 3.16 and 1 at 3.41 Å)", "S3": "1 Sc at 2.57 Å, 1 In at 2.67 Å (Sc–S–In 145°) and 3 Ac (1 at 3.01, 1 at 3.17 and 1 at 3.36 Å)"}, "shortest_distances_of_other_pairs_Å": {"In–Ac": 3.88, "Sc–Ac": 3.9}, "lowest_mixture_of_other_formulas": [{"formula": "AcScS3", "space_group": "Pnma", "share_of_atoms": 0.5, "formation_energy_eV_per_atom": -2.425, "structure_is_by_analogy": true}, {"formula": "Ac3InS6", "space_group": "P2_12_12", "share_of_atoms": 0.333, "formation_energy_eV_per_atom": -2.112, "structure_is_by_analogy": true}, {"formula": "In2S3", "space_group": "I4_1/amd", "share_of_atoms": 0.167, "formation_energy_eV_per_atom": -0.767, "structure_is_from": "the Materials Project"}], "energy_above_that_mixture_meV_per_atom": 3}, "notes_on_the_results": {"notes": ["Through its 6 S, Sc shares faces with 2 Ac, edges with 4 Ac, and corners with 6 In and 2 Ac. Through its 6 S, In shares faces with 2 Ac, edges with 4 Ac, and corners with 6 Sc and 2 Ac. Through its 8 S, Ac shares faces with 1 Sc and 1 In, edges with 2 Sc, 2 In and 4 Ac, and corners with 1 Sc, 1 In and 6 Ac.", "The formation energy is relative to hcp Sc (ferromagnetic in r²SCAN, unlike the real metal; the moments lower that metal by about 40 meV per Sc atom), tetragonal In, fcc Ac and orthorhombic S₈.", "No moments survive from a start with parallel spins.", "The band gap is direct, at Γ."]}, "run_times": {"relaxation_and_ground_state": ["The learned potential PET-MAD, first guess at the structure, which DFT may not use (20 atoms): 16 s on 4 vCPUs (AMD EPYC).", "r²SCAN single point, 2 runs (20 atoms): 31 s (18 k-points) and 77 s (24 k-points, spin-polarised) on 4 vCPUs (Intel Xeon).", "r²SCAN single point (20 atoms, 90 k-points): 56 s on 16 vCPUs (Intel Xeon).", "r²SCAN relaxation (20 atoms, 24 k-points, 6 steps): 58 s on 16 vCPUs (Intel Xeon).", "r²SCAN single point with band energies, 2 runs (20 atoms, 24 k-points): 17 s (bands at 20 k-points) and 21 s (bands at 69 k-points) on 16 vCPUs (Intel Xeon).", "r²SCAN+SOC single point with band energies (20 atoms, 18 k-points, bands at 12 k-points): 2.1 min on 16 vCPUs (Intel Xeon).", "Together these used 83 vCPU-minutes."]}}